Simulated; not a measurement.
{"material": "amorphous Si₀.₉Ge₀.₁O₂ on 4H-SiC", "family": "amorphous insulators on GaN and silicon carbide", "design": {"channel": "4H-SiC", "host": "Si", "guest": "Ge", "share": 0.1, "nitrogen": 0}, "what": "one cell of amorphous Si₀.₉Ge₀.₁O₂", "formula": "Ge4O78Si35", "method": "Quenched from the melt with the learned potential PET-MAD, which also gave the vibrations, and relaxed with its cell in r²SCAN (our DFT code). The gap with vibrations is from one snapshot, so its difference from the gap at rest is noisy. A gap is at Γ. It passes over one filled level for every 20 anions, and up to as many empty ones that are spread over fewer than ten atoms. The optical permittivity is from r²SCAN in VASP.", "check_against_measurements": {"summary": "Barriers for holes were compared with 18 photoemission values from three groups, mostly of simple oxides on GaN. A change of insulator within one group's values was 0.63 eV off, against 1.03 eV for predicting no change, but among the metal oxides alone it was hardly better than predicting no change. Barriers for electrons failed the same check (1.6 eV off, no better than no change), and oxynitrides, the interface's own dipole and the other properties are unchecked.", "properties": {"barrier for holes": {"bar": "missed, with an error in a change of 0.63 eV, where 0.5 was allowed and predicting no change gives 1.03", "least_change_taken_as_resolved": "0.65 eV"}}, "failed": {"barrier for electrons": "an error in a change of 1.63 eV, against a bar of 0.50 and 1.60 for predicting no change"}}, "known_limit": "Against 12 measured cases on GaN and SiC, ten of this method's conduction edges were within about 0.8 eV, as often high as low. MgO's was about 3 eV too low, and that of an oxide of Al and Ti 1.5 eV too high. So a change in the barrier for electrons between insulators was no better than predicting none.", "caveats": ["By our own rule, a cell is partly crystallised if its cations' strongest Bragg peak is over half a perfect crystal's. Glassy ones have 0.15 to 0.4 of it, and some lie between.", "The hybrid's gaps of these glasses can miss those of real films by about 2 eV either way. Silica's is 9.9 eV against a measured 8.9 (Afanas'ev and Stesmans, 2000), and MgO's barriers on GaN are 2.3 eV for holes and 0.1 for electrons, against a measured 1.2 and 2.8 (Supardan and colleagues, 2019)."], "quench_ps": 13.8, "partly_crystallised": false, "density_g_cm3": 2.525, "optical_permittivity_zz": 2.239, "gap_ev": {"r2scan": 5.64, "hse06": 6.862, "dielectric_dependent_pbe0": 9.797, "dielectric_dependent_pbe0_with_vibrations": 9.181}, "cations": {"Ge": {"anions_around": 4.0, "median_bond_angstrom": 1.745}, "Si": {"anions_around": 4.0, "median_bond_angstrom": 1.623}}, "largest_force_left_ev_angstrom": 0.022, "structure_from_learned_potential": {"lattice_angstrom": [[11.812, 0.0, 0.0], [0.0, 11.812, 0.0], [0.0, 0.0, 11.812]], "sites_fractional": [["O", 0.3698, 0.43, 0.3583], ["O", 0.2294, 0.7351, 0.8863], ["O", 0.7908, 0.4494, 0.86], ["O", 0.1605, 0.4395, 0.4173], ["Si", 0.1277, 0.573, 0.4273], ["O", 0.5754, 0.1116, 0.7278], ["O", 0.2252, 0.1536, 0.7925], ["Si", 0.1399, 0.175, 0.4679], ["Si", 0.9933, 0.2577, 0.013], ["Si", 0.3483, 0.5863, 0.5635], ["O", 0.1405, 0.8667, 0.6652], ["Si", 0.7652, 0.6755, 0.6291], ["Si", 0.1228, 0.9047, 0.1595], ["O", 0.5913, 0.5307, 0.7996], ["Si", 0.9077, 0.8061, 0.4607], ["O", 0.4387, 0.6468, 0.475], ["Si", 0.8803, 0.4986, 0.4843], ["Si", 0.6552, 0.6528, 0.0882], ["Si", 0.4083, 0.5741, 0.0505], ["Si", 0.8371, 0.6113, 0.2766], ["O", 0.786, 0.5577, 0.564], ["O", 0.8733, 0.1759, 0.6295], ["O", 0.0863, 0.1637, 0.9749], ["O", 0.6371, 0.7238, 0.6084], ["Si", 0.1392, 0.9083, 0.5348], ["Si", 0.1128, 0.106, 0.8547], ["O", 0.5387, 0.583, 0.0888], ["O", 0.5699, 0.9747, 0.2096], ["O", 0.3874, 0.8306, 0.308], ["O", 0.3804, 0.0951, 0.1207], ["O", 0.3987, 0.5381, 0.9162], ["Ge", 0.077, 0.4192, 0.8271], ["O", 0.2615, 0.2462, 0.4638], ["O", 0.1303, 0.6326, 0.3], ["O", 0.1139, 0.9702, 0.859], ["O", 0.871, 0.7199, 0.3579], ["Si", 0.4694, 0.5955, 0.8108], ["Si", 0.4099, 0.1833, 0.0204], ["O", 0.9003, 0.0801, 0.2761], ["O", 0.6757, 0.9353, 0.6487], ["O", 0.603, 0.7681, 0.316], ["O", 0.8533, 0.9296, 0.4388], ["O", 0.0423, 0.8323, 0.4717], ["O", 0.2166, 0.8795, 0.0628], ["O", 0.2999, 0.0484, 0.3236], ["Si", 0.4956, 0.8509, 0.8445], ["O", 0.7196, 0.6259, 0.9716], ["O", 0.7821, 0.0617, 0.7992], ["O", 0.1285, 0.0459, 0.5173], ["O", 0.6082, 0.929, 0.8629], ["O", 0.305, 0.2536, 0.9672], ["O", 0.0804, 0.034, 0.1601], ["Si", 0.293, 0.2684, 0.8303], ["Si", 0.0527, 0.8853, 0.769], ["O", 0.6377, 0.2724, 0.8609], ["O", 0.2628, 0.8841, 0.4803], ["O", 0.0213, 0.7727, 0.8419], ["O", 0.1761, 0.8775, 0.281], ["O", 0.2162, 0.3763, 0.7976], ["O", 0.4206, 0.2757, 0.7759], ["O", 0.5123, 0.7163, 0.8628], ["Ge", 0.4828, 0.7684, 0.4018], ["Si", 0.8971, 0.0802, 0.7268], ["O", 0.0891, 0.1758, 0.3403], ["Ge", 0.7505, 0.3302, 0.9362], ["O", 0.7704, 0.9, 0.2362], ["O", 0.89, 0.3693, 0.5242], ["O", 0.6989, 0.069, 0.3638], ["O", 0.0829, 0.5655, 0.8217], ["O", 0.3951, 0.6078, 0.694], ["O", 0.4899, 0.1488, 0.3181], ["O", 0.0009, 0.5693, 0.4839], ["O", 0.9836, 0.3684, 0.7241], ["O", 0.725, 0.6197, 0.2009], ["Si", 0.1048, 0.6763, 0.8989], ["Si", 0.661, 0.0098, 0.7628], ["Si", 0.2813, 0.3831, 0.452], ["Si", 0.6409, 0.8568, 0.2154], ["O", 0.3504, 0.6985, 0.0664], ["O", 0.3913, 0.882, 0.9279], ["Si", 0.5756, 0.8476, 0.6151], ["Si", 0.7171, 0.5656, 0.8489], ["O", 0.4972, 0.2818, 0.0571], ["Si", 0.2868, 0.9128, 0.3487], ["O", 0.8594, 0.7619, 0.5809], ["Si", 0.3702, 0.1404, 0.2513], ["O", 0.3349, 0.448, 0.5618], ["O", 0.3561, 0.478, 0.1352], ["O", 0.0016, 0.1444, 0.7861], ["Si", 0.5289, 0.2007, 0.8196], ["Si", 0.6038, 0.3077, 0.139], ["O", 0.7001, 0.3745, 0.0693], ["Si", 0.4009, 0.3907, 0.2328], ["O", 0.0367, 0.3797, 0.9649], ["O", 0.6565, 0.1881, 0.1817], ["O", 0.8649, 0.2404, 0.9626], ["O", 0.9925, 0.2413, 0.1496], ["O", 0.5396, 0.3806, 0.2355], ["O", 0.5172, 0.8762, 0.4963], ["O", 0.222, 0.6287, 0.5157], ["Si", 0.0172, 0.1335, 0.2319], ["O", 0.9454, 0.9513, 0.7092], ["O", 0.476, 0.12, 0.9191], ["O", 0.4741, 0.8594, 0.7082], ["Si", 0.2981, 0.7994, 0.9874], ["O", 0.0219, 0.8113, 0.1545], ["Si", 0.6047, 0.0947, 0.2689], ["Ge", 0.0562, 0.6672, 0.1721], ["O", 0.0709, 0.2499, 0.5576], ["O", 0.7791, 0.6522, 0.7629], ["O", 0.33, 0.2701, 0.2274], ["Si", 0.8092, 0.9949, 0.3288], ["O", 0.8294, 0.501, 0.3571], ["O", 0.0995, 0.6376, 0.0323], ["O", 0.9347, 0.5889, 0.1835], ["O", 0.6315, 0.7885, 0.0973], ["Si", 0.9543, 0.2893, 0.6142]]}, "structure_after_r2scan": {"lattice_angstrom": [[11.963, -0.315, -0.163], [-0.315, 11.785, 0.321], [-0.163, 0.321, 11.78]], "sites_fractional": [["O", 0.3782, 0.4278, 0.3648], ["O", 0.2197, 0.7403, 0.8917], ["O", 0.7888, 0.4604, 0.8657], ["O", 0.1666, 0.4412, 0.4141], ["Si", 0.1281, 0.5701, 0.4261], ["O", 0.5734, 0.1169, 0.734], ["O", 0.221, 0.1476, 0.7943], ["Si", 0.1371, 0.1761, 0.4687], ["Si", 0.9948, 0.2561, 0.0068], ["Si", 0.3459, 0.5876, 0.5682], ["O", 0.1277, 0.868, 0.6754], ["Si", 0.7694, 0.6771, 0.6283], ["Si", 0.1345, 0.9036, 0.1562], ["O", 0.5863, 0.5337, 0.8085], ["Si", 0.9123, 0.81, 0.4583], ["O", 0.4379, 0.6513, 0.4821], ["Si", 0.8753, 0.5008, 0.4879], ["Si", 0.6525, 0.6619, 0.0843], ["Si", 0.4069, 0.574, 0.0528], ["Si", 0.8343, 0.6205, 0.2774], ["O", 0.7915, 0.5584, 0.5722], ["O", 0.8676, 0.1686, 0.6214], ["O", 0.0739, 0.1591, 0.9662], ["O", 0.6479, 0.7321, 0.6009], ["Si", 0.1383, 0.9113, 0.5441], ["Si", 0.1056, 0.1007, 0.8528], ["O", 0.5379, 0.5851, 0.0882], ["O", 0.5703, 0.9747, 0.2035], ["O", 0.3793, 0.8351, 0.3193], ["O", 0.3826, 0.0967, 0.1297], ["O", 0.3929, 0.5345, 0.9214], ["Ge", 0.0861, 0.416, 0.8152], ["O", 0.2582, 0.2491, 0.4739], ["O", 0.1297, 0.6326, 0.2972], ["O", 0.0981, 0.9639, 0.8674], ["O", 0.8773, 0.7264, 0.3559], ["Si", 0.4666, 0.5936, 0.8169], ["Si", 0.4112, 0.1848, 0.0237], ["O", 0.9099, 0.0696, 0.2592], ["O", 0.676, 0.9492, 0.6499], ["O", 0.5888, 0.7639, 0.3063], ["O", 0.8558, 0.9301, 0.4343], ["O", 0.0447, 0.8394, 0.4711], ["O", 0.2324, 0.8818, 0.0671], ["O", 0.2995, 0.0474, 0.3344], ["Si", 0.4948, 0.8477, 0.8391], ["O", 0.7178, 0.6351, 0.9725], ["O", 0.7828, 0.0648, 0.803], ["O", 0.1311, 0.0488, 0.5289], ["O", 0.6056, 0.9297, 0.8624], ["O", 0.3042, 0.2451, 0.9656], ["O", 0.0949, 0.0327, 0.1569], ["Si", 0.2931, 0.2634, 0.8278], ["Si", 0.0389, 0.8793, 0.7753], ["O", 0.6387, 0.2753, 0.8649], ["O", 0.2582, 0.8849, 0.4935], ["O", 0.0111, 0.7588, 0.8445], ["O", 0.1757, 0.873, 0.2843], ["O", 0.2207, 0.3717, 0.7901], ["O", 0.42, 0.2716, 0.7766], ["O", 0.5107, 0.7144, 0.8678], ["Ge", 0.483, 0.7732, 0.4022], ["Si", 0.8919, 0.0735, 0.7236], ["O", 0.0971, 0.167, 0.3371], ["Ge", 0.7505, 0.3354, 0.9423], ["O", 0.7649, 0.8975, 0.2326], ["O", 0.8787, 0.3685, 0.524], ["O", 0.7104, 0.0681, 0.3523], ["O", 0.0947, 0.5634, 0.815], ["O", 0.3918, 0.6073, 0.6993], ["O", 0.4985, 0.1347, 0.3243], ["O", 0.0031, 0.5616, 0.481], ["O", 0.9909, 0.3635, 0.7128], ["O", 0.7243, 0.6365, 0.1997], ["Si", 0.1005, 0.6682, 0.8992], ["Si", 0.6595, 0.017, 0.7643], ["Si", 0.2836, 0.386, 0.4555], ["Si", 0.6351, 0.8571, 0.2075], ["O", 0.3514, 0.6962, 0.065], ["O", 0.3915, 0.8791, 0.9152], ["Si", 0.5853, 0.8513, 0.6112], ["Si", 0.7137, 0.5718, 0.8542], ["O", 0.4928, 0.2928, 0.0552], ["Si", 0.2821, 0.9108, 0.36], ["O", 0.8691, 0.7615, 0.5806], ["Si", 0.3769, 0.136, 0.26], ["O", 0.3344, 0.4493, 0.5663], ["O", 0.3567, 0.476, 0.1425], ["O", 0.0034, 0.1392, 0.7712], ["Si", 0.5287, 0.2012, 0.8242], ["Si", 0.6005, 0.3155, 0.1384], ["O", 0.7, 0.3834, 0.0695], ["Si", 0.4066, 0.3894, 0.2411], ["O", 0.0453, 0.3767, 0.9535], ["O", 0.6492, 0.1933, 0.1763], ["O", 0.8618, 0.2467, 0.9674], ["O", 0.0083, 0.2388, 0.1434], ["O", 0.5431, 0.3808, 0.2377], ["O", 0.5312, 0.882, 0.488], ["O", 0.2215, 0.6268, 0.5169], ["Si", 0.0301, 0.1262, 0.2248], ["O", 0.931, 0.943, 0.7162], ["O", 0.4779, 0.1214, 0.9301], ["O", 0.4825, 0.8515, 0.7], ["Si", 0.2989, 0.8008, 0.9873], ["O", 0.033, 0.8088, 0.1383], ["Si", 0.6072, 0.0917, 0.2655], ["Ge", 0.0544, 0.6634, 0.1676], ["O", 0.0582, 0.25, 0.54], ["O", 0.7761, 0.6594, 0.7642], ["O", 0.339, 0.265, 0.2396], ["Si", 0.8125, 0.9927, 0.3189], ["O", 0.8155, 0.5109, 0.3634], ["O", 0.0908, 0.622, 0.0325], ["O", 0.9274, 0.5926, 0.1881], ["O", 0.625, 0.7957, 0.088], ["Si", 0.9509, 0.2848, 0.6058]]}, "run_times": ["r²SCAN and HSE06 on the channel's crystal in our DFT code (8 atoms): 8 s on 16 vCPUs (Intel Xeon).", "melt, quench and vibrations of the glass with PET-MAD, 6 runs (117 atoms): 914 to 1,904 s each on 4 vCPUs (AMD EPYC, Intel Xeon).", "r²SCAN relaxation of the glass in our DFT code, 6 runs (117 atoms): 102 to 720 s each on 16 vCPUs (AMD EPYC, Intel Xeon).", "levels of the glass in our DFT code, once with HSE06 and twice with dielectric-dependent PBE0, 6 runs (117 atoms): 226 to 558 s each on 16 vCPUs (AMD EPYC, Intel Xeon).", "melt and quench of the insulator on the channel with PET-MAD, 10 runs (288 atoms): 1,011 to 1,777 s each on 16 vCPUs (AMD EPYC).", "r²SCAN relaxation of the stack in our DFT code, 10 runs (384 atoms): 192 to 573 s each on 16 vCPUs (Intel Xeon)."]}